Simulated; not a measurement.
{"formula": "C10H15NO3", "space_group": "P2_1", "property": "band gap", "method": {"name": "HSE06, without phonons or spin–orbit coupling, but for the values that name the coupling", "program": "dft", "known_error": "In our tests on crystals of molecules or rare-gas atoms, HSE06's gap was 2 to 4.6 eV narrower than our G₀W₀'s and 3.8 narrower than one measured band gap, though 0.3 above one edge of absorption."}, "notes": ["Coordinates of k are in the reciprocal axes of the conventional cell."], "values": {"band_gap_eV": 6.17, "gap_type": "direct", "valence_top_at": "zone-boundary point k = (0.5, 0, 0)", "conduction_bottom_at": "zone-boundary point k = (0.5, 0, 0)", "least_direct_gap_eV": 6.17, "band_gap_with_spin_orbit_eV": 6.17}, "structure": {"cell": {"a": 6.128, "b": 6.233, "c": 11.685, "beta": 99.11}, "sites": [["C", "2a", 0.0056, 0, 0.2183], ["C", "2a", 0.0383, 0.1605, 0.4017], ["C", "2a", 0.0513, 0.3347, 0.311], ["C", "2a", 0.0972, 0.8692, 0.1274], ["C", "2a", 0.1156, 0.9614, 0.3432], ["C", "2a", 0.3495, 0.8839, 0.1433], ["C", "2a", 0.369, 0.9577, 0.3548], ["C", "2a", 0.4587, 0.7175, 0.0737], ["C", "2a", 0.4768, 0.1303, 0.7227], ["C", "2a", 0.4842, 0.0315, 0.8416], ["H", "2a", 0.0029, 0.8313, 0.959], ["H", "2a", 0.0569, 0.8123, 0.3767], ["H", "2a", 0.0513, 0.701, 0.1391], ["H", "2a", 0.0841, 0.9489, 0.6926], ["H", "2a", 0.132, 0.6405, 0.5829], ["H", "2a", 0.144, 0.195, 0.4838], ["H", "2a", 0.1727, 0.4679, 0.7893], ["H", "2a", 0.209, 0.4194, 0.3268], ["H", "2a", 0.3298, 0.9498, 0.8495], ["H", "2a", 0.3482, 0.6699, -0.0046], ["H", "2a", 0.3945, 0.0485, 0.1244], ["H", "2a", 0.3851, 0.4097, 0.1495], ["H", "2a", 0.4333, 0.1211, 0.3501], ["H", "2a", 0.4415, 0.8897, 0.438], ["H", "2a", 0.391, 0.2844, 0.9513], ["O", "2a", -0.0009, 0.9436, 0.0166], ["O", "2a", 0.037, 0.2254, 0.2], ["O", "2a", 0.4124, 0.0432, 0.6291], ["N", "2a", 0.4376, 0.8307, 0.2632]], "relaxed_in": "r²SCAN+rVV10", "starting_structure": "a measured one from the Crystallography Open Database"}, "ground_state": {"method": "r²SCAN+rVV10", "program": "dft", "energy_above_hull_meV_per_atom": 148, "band_gap_eV": 5.07, "magnetic_order": "none"}, "notes_on_the_results": {"notes": ["Spin–orbit coupling doesn't change the gap in r²SCAN on this structure, and so is taken not to change HSE06's.", "The remaining notes are on the crystal's structure and ground state.", "Its volume ends 7% smaller than in the measured structure from which it began. The calculation leaves out thermal and zero-point expansion."]}, "run_times": {"this_property": ["HSE06 single point with band energies (58 atoms, 12 k-points, bands at 6 k-points): 43 s on 16 vCPUs (Intel Xeon).", "r²SCAN single point, 2 runs (58 atoms): 10 s (24 k-points) and 31 s (90 k-points) on 16 vCPUs (Intel Xeon).", "r²SCAN single point with band energies, 3 runs (58 atoms, 24 k-points): from 14 s (bands at 74 k-points) to 31 s (bands at 29 k-points) on 16 vCPUs, summing to 60 s.", "r²SCAN+SOC single point with band energies (58 atoms, 24 k-points, with a search for the band edges over many further k-points): 2.0 min on 16 vCPUs (Intel Xeon).", "Together these used 70 vCPU-minutes.", "Of these, the runs added for a study of the band edges with spin–orbit coupling (methods run: r²SCAN, r²SCAN+SOC) used 59 vCPU-minutes.", "A calculation may also rest on runs that weren't added for it."]}}